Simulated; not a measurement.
{"title": "A matched pair for the selective deposition of Mo: MoOF₄, with SiMe₂(NMe₂)₂ as the inhibitor, on TiN(100) and on SiO₂", "precursor": "MoOF₄ [tetrafluorooxomolybdenum]", "inhibitor": "SiMe₂(NMe₂)₂ [bis(dimethylamino)dimethylsilane]", "co-reactant": "H₂ [hydrogen]", "series": ["Selective deposition: each precursor, after SiMe₂(NMe₂)₂ [bis(dimethylamino)dimethylsilane], on two surfaces. The first is bare TiN(100), and the second is amorphous SiO₂ with 4.1 OH per nm²", "Selective deposition: MoOF₄ [tetrafluorooxomolybdenum], after each inhibitor, on two surfaces. The first is bare TiN(100), and the second is amorphous SiO₂ with 4.1 OH per nm²"], "method": "Plane-wave PAW DFT, on periodic slabs. Learned potentials quenched any glass and proposed the poses and paths, and r²SCAN+rVV10 refined the lowest, so it gives the structures, bond lengths and charges. The other functionals' energies are single points on those structures, with hybrids only where the slab has a gap. A lower pose or path may exist, and only a few sorts of first reaction were searched. On a layer those were up to three sorts at what is left of the surface, and one attack on the inhibitor.", "known_errors": "Such calculations failed our test of whether they predict a measured selectivity. A kinetic rule, which we fixed beforehand, turned their energies into a call of growth on one surface, on the other, or with no selectivity. It was right for 22 of 50 published cases (44%), where always saying “no selectivity” is right for 25. Of the 25 selective cases it got 6 and had 3 backwards, and it called 9 of the other 25 selective. Where all the functionals agreed it was right for 19 of 38. On 24 further cases it got 11, as does that same guess. This tests the slabs, the energies and that rule together, and says nothing of any one energy's accuracy. The simpler comparisons of rates that are given here weren't tested themselves, and neither they nor the methods' agreement should be read as a forecast of whether or where a film grows. Each surface is one small, ideal patch, which is taken to stay as it is. A rate is that of the most reactive site that was found, however scarce, so a face with few such sites can seem as reactive as one with many. Steps, grain boundaries, dirt, later reactions, the precursor's decomposition in the gas and the growth of nuclei are left out, so a ratio of first steps' rates isn't a film's selectivity. This method's transition states missed our check against measurements: r²SCAN+rVV10 put 18 of 19, mostly of small molecules on silicon and metals, lower against the gas than experiments do, and was off by 0.38 eV on average (76% of their mean size, or 3.7 decades in a rate at 250 °C), and rev-vdW-DF2 by 0.30 eV (59%). A second check judged r²SCAN+rVV10's mean errors by pass marks that we fixed beforehand. Its measurements are mostly of small molecules, and its desorptions mostly of weakly bound ones, near 200 K. The 55 free-energy barriers to desorption from metals were 22% off, mostly too high, which passes, but is no better than guessing one value for all (rev-vdW-DF2 was 30% off, mostly too low, and misses). Without Au and Ag r²SCAN+rVV10's error is 32%, which would miss. The 31 on bare oxides and graphite were 18% off, which passes (rev-vdW-DF2 was 29% off, and misses). The 20 prefactors of desorption were 1.5 decades off, mostly too high, which only just passes, but is no better than guessing one value for all. The 16 free-energy barriers to a first reaction on metals were 26% off, mostly too low, which misses (rev-vdW-DF2 was 26% off, mostly too low, and misses). The 14 free-energy barriers to a layer's decomposition on metals were 51% off, mostly too high, which misses, and is no better than guessing one value for all (rev-vdW-DF2 was 50% off, and misses). The worst was four times too high, in a perfect layer that left its fragments no free site, and 3 more layers gave no value. The 10 chances that a precursor reacts at a collision were 4.2 decades off, too high in 8, which misses, and is no better than guessing one value for all (rev-vdW-DF2 was 4.0 decades off, too high in 8, and misses). About half of those references are our estimates from the dose that saturates a face, whereas the calculation is for its best site. The 12 chances that H₂ or CH₄ reacts at a collision with a metal were 1.6 decades off, too high in 12, which passes (rev-vdW-DF2 was 1.0 decades off, too high in 10, and passes). The 43 full layers' densities were 27% off, which misses. On metals the outcome was right for 42 of 43 molecules that react on heating, and 18 of 27 that leave whole, which misses. Another 5 of its slowest cases hadn't ended. No rate was checked for a precursor of Mo, Ru or Hf, on a native oxide, or for any precursor on a layer. The SiO₂ slab isn't in its lowest form. The values here count from the slab as it was prepared, unless they say otherwise.", "definitions": "Energies are electronic ones, in eV, with no zero-point term. A binding energy, a top and a reaction energy count from the surface and the molecule apart, and are negative where they lie lower. A reaction's top is its highest saddle, or what stands in for one, and its products may lie higher still. Its barrier is that top above the whole molecule's bound state, as it's given. No barrier was searched between that state and the gas or a path's start, so the desorption barrier is taken as the binding's size. A reaction's values are those of the site where its path was followed, and its product may lie lower at another. A table of the fastest reaction's rates takes each method's own fastest at each temperature. But on a layer each reaction's way in from the gas was followed too, and gives the top where it's the harder step. A layer's loss counts from the intact layer, with any co-reactant apart. It's that of one of the better-held molecules, so a weaker one may go sooner, and the last ones later. A method that has no value for it is given r²SCAN+rVV10's in the fates. Those and the uptakes are a freshly dosed layer's, before any co-reactant. A star marks what is bound to the surface, and ·H a molecule or ligand that has taken up a hydrogen.", "rates": {"about": "Rates are by transition-state theory, from each named method's energies on r²SCAN+rVV10's structures, with a value for each temperature. The spread is the range of the methods' logarithms. rev-vdW-DF2 and optB88-vdW are close kin, so their agreement shows little. Gases are ideal, with their translation, rigid rotation, symmetry number and spin. Calculated vibrations are r²SCAN+rVV10's harmonic ones, of the whole molecule and of the surface's light atoms that it engages. A small imaginary one counts as real, and any under 50 cm⁻¹ is raised to that. Vibrations from the clean face are r²SCAN+rVV10's harmonic ones for the same sort of state without the inhibitor, so they leave out any entropy that crowding takes. Estimated vibrations come from a rule of ours, which turns a gas's rigid motions into soft vibrations and is fitted to calculated ones, so their prefactors are only typical ones. On 919 calculated states, most of them outside that fit, it misses the free energy's thermal part by 12% on average (about 13-fold in a rate at 280 °C), and by far more with bulky ligands, so it's shifted to match a like calculated state where there is one. Every site is taken to cover 0.2 nm², to match the calculated one, to ignore its neighbours and to trap each molecule that strikes it while it's empty. Desorption follows from that by detailed balance. “At once” marks a constant over kT/h, about 10¹³ s⁻¹, where this theory fails and no spread is given. A reaction's rate is how fast an unreacted site is converted for good, if that were its only reaction. A product can fall back until its by-product leaves, or until a further step uses it up, which is assumed to take a second. Only the time that a site spends unreacted is counted, so a rate can exceed that step's. A layer's group that leaves as a molecule counts as lost only once it's in the gas. An H atom that splits off an arriving molecule on a metal is assumed not to return. The rate includes the wait for a molecule, so it can't exceed the collisions, and methods that all reach that limit may still differ on the barrier. Tunnelling, other conformers and a weakly bound molecule's free gliding are left out, so the spread isn't the whole error. These are single steps on an ideal face, and not rates of growth.", "celsius": [250, 400, 550], "pressures_Pa": {"precursor": 10, "inhibitor": 100, "co-reactant": 100}}, "surfaces": {"TiN(100)": {"is": "bare TiN(100)", "work_function_eV": {"r²SCAN+rVV10": 2.79}}, "SiO₂": {"is": "amorphous SiO₂ with 4.1 OH per nm²", "note": "This is one patch of 1.5 nm² of one glass, whose sites differ from each other and from other patches'. It has strained small rings, and hollows about 5 Å deep.", "slab's_band_edges_from_the_vacuum_eV": {"r²SCAN+rVV10": {"highest_filled": -8.15, "lowest_empty": -1.93}, "HSE06-D3(BJ)": {"highest_filled": -9.09, "lowest_empty": -1.75}}}}, "precursor_on_the_clean_surfaces": {"TiN(100)": {"cell": "1.16 nm², 104 atoms before the gas, 3×3 k-points and 570 eV", "whole_molecule": {"held_by": "1 bond between its O and the face's Ti, 3 bonds between its F and the face's Ti and 1 bond between its Mo and the face's N", "shortest_distances_Å": {"its O to the face's Ti": 1.79, "its F to the face's Ti": 1.99, "its Mo to the face's N": 2.11}, "its_most_stretched_bond": "Mo–O, by 18%", "bader_charge_of_the_bound_molecule_e": -1.66, "binding_energy_eV": {"r²SCAN+rVV10": -5.26, "rev-vdW-DF2": -4.16, "optB88-vdW": -4.47, "spread": "1.10 eV (21%)"}, "vibrations": "calculated", "desorption": {"log10_prefactor_per_second_at_400_C": 17.7, "log10_rate_constant_per_second": {"r²SCAN+rVV10": [-31.9, -20.8, -13.8], "rev-vdW-DF2": [-21.3, -12.6, -7.1], "optB88-vdW": [-24.3, -14.9, -9.0], "spread": [10.6, 8.2, 6.7]}}}, "fastest_reaction_by_r²SCAN+rVV10_at_400_C": {"equation": "MoOF₄ → MoOF₃* + F*", "doubts": ["Some of these results are doubtful; see the notes after them."], "sort": "scission of its Mo–F bond", "lengths_at_its_top_Å": {"Mo–F, parting": 2.92}, "bader_charge_of_the_gas's_atoms_at_its_end_e": -2.04, "reaction_energy_eV": {"r²SCAN+rVV10": -5.47, "rev-vdW-DF2": -4.56, "optB88-vdW": -4.87, "spread": "0.91 eV (17%)"}, "vibrations": "calculated", "log10_prefactor_per_second_at_400_C": 12.5, "notes_on_the_results": {"doubts": ["By r²SCAN+rVV10 at 400 °C its product mostly falls back, so its rate rests on the assumed further step, and would be higher if that is quicker."]}}, "other_reactions": [{"equation": "MoOF₄ → MoF₄* + O*", "r²SCAN+rVV10": {"reaction_energy_eV": -4.52}, "notes_on_the_results": {"doubts": ["At 400 °C its product mostly falls back."]}}]}, "SiO₂": {"cell": "1.45 nm², 101 atoms before the gas, 1×1 k-points and 570 eV", "whole_molecule": {"held_by": "1 bond between its Mo and the face's O and 1 hydrogen bond between its F and the face's H", "shortest_distances_Å": {"its Mo to the face's O": 2.35, "its F to the face's H": 1.87}, "its_most_stretched_bond": "Mo–F, by 3%", "bader_charge_of_the_bound_molecule_e": -0.07, "binding_energy_eV": {"r²SCAN+rVV10": -1.06, "rev-vdW-DF2": -0.86, "optB88-vdW": -0.98, "HSE06-D3(BJ)": -0.99, "ωB97M-V": -1.02, "spread": "0.20 eV (19%)"}, "vibrations": "calculated", "desorption": {"log10_prefactor_per_second_at_400_C": 17.1, "log10_rate_constant_per_second": {"r²SCAN+rVV10": [8.1, 10.2, 11.4], "rev-vdW-DF2": [10.1, 11.7, 12.7], "optB88-vdW": [8.9, 10.7, 11.9], "HSE06-D3(BJ)": [8.8, 10.7, 11.8], "ωB97M-V": [8.5, 10.4, 11.6], "spread": [2.0, 1.5, 1.3]}}}, "fastest_reaction_by_r²SCAN+rVV10_at_400_C": {"equation": "O–H* + MoOF₄ → O–MoOF₃* + HF", "sort": "exchange of its F with the face's O–H", "lengths_at_its_top_Å": {"O–H, parting": 1.03, "H–F, forming": 1.41, "Mo–O, forming": 2.06}, "reaction_energy_with_the_by_product_in_the_gas_eV": {"r²SCAN+rVV10": -0.51, "rev-vdW-DF2": -0.34, "optB88-vdW": -0.46, "HSE06-D3(BJ)": -0.55, "ωB97M-V": -0.55, "spread": "0.21 eV (41%)"}, "desorption_barrier_of_the_by_product_eV": {"r²SCAN+rVV10": 0.29, "rev-vdW-DF2": 0.25, "optB88-vdW": 0.25, "HSE06-D3(BJ)": 0.2, "ωB97M-V": 0.18, "spread": "0.11 eV (38%)"}, "vibrations": "calculated", "log10_prefactor_per_second_at_400_C": 12.5}, "other_reactions": [{"equation": "O–H* + MoOF₄ → O–MoF₄(OH)*", "r²SCAN+rVV10": {"reaction_energy_eV": -0.4}, "notes_on_the_results": {"doubts": ["At 400 °C its product mostly falls back."]}}, {"equation": "MoOF₄ → MoOF₃* + F*, opening one of the face's Si–O bonds", "r²SCAN+rVV10": {"reaction_energy_eV": -1.48}, "notes_on_the_results": {"doubts": ["At 400 °C its product mostly falls back."]}}]}}, "inhibitor_on_the_clean_surfaces": {"TiN(100)": {"cell": "1.16 nm², 104 atoms before the gas, 3×3 k-points and 510 eV", "whole_molecule": {"held_by": "2 bonds between its N and the face's Ti", "shortest_distances_Å": {"its N to the face's Ti": 2.5}, "its_most_stretched_bond": "Si–N, by 4%", "bader_charge_of_the_bound_molecule_e": -0.07, "binding_energy_eV": {"r²SCAN+rVV10": -1.43, "rev-vdW-DF2": -1.17, "optB88-vdW": -1.4, "spread": "0.26 eV (18%)"}, "vibrations": "calculated", "desorption": {"log10_prefactor_per_second_at_400_C": 20.2, "log10_rate_constant_per_second": {"r²SCAN+rVV10": [7.8, 10.6, 12.3], "rev-vdW-DF2": [10.3, 12.5, "at once"], "optB88-vdW": [8.2, 10.9, 12.6], "spread": [2.5, 1.9, null]}}}, "fastest_reaction_by_r²SCAN+rVV10_at_400_C": {"equation": "SiMe₂(NMe₂)₂ → SiMe₂(NMe₂)* + NMe₂*", "doubts": ["Some of these results are doubtful; see the notes after them."], "sort": "scission of its Si–NMe₂ bond", "lengths_at_its_top_Å": {"Si–N, parting": 2.28}, "bader_charge_of_the_gas's_atoms_at_its_end_e": 0.17, "barrier_eV": {"r²SCAN+rVV10": 0.98, "rev-vdW-DF2": 0.99, "optB88-vdW": 1.02, "spread": "0.04 eV (4%)"}, "top_eV": {"r²SCAN+rVV10": -0.45, "rev-vdW-DF2": -0.18, "optB88-vdW": -0.37, "spread": "0.27 eV (60%)"}, "reaction_energy_eV": {"r²SCAN+rVV10": -1.52, "rev-vdW-DF2": -1.19, "optB88-vdW": -1.42, "spread": "0.33 eV (22%)"}, "vibrations": "calculated", "log10_prefactor_per_second_at_400_C": 11.1, "notes_on_the_results": {"doubts": ["By r²SCAN+rVV10 at 400 °C its product mostly falls back, so its rate rests on the assumed further step, and would be higher if that is quicker.", "Its reaction energy is that of a lower form of the product, to which no way was calculated."]}}, "other_reactions": [{"equation": "SiMe₂(NMe₂)₂ → C₆H₁₇N₂Si* + H*, by C–H scission, with the H going to the face's N", "r²SCAN+rVV10": {"reaction_energy_eV": -0.26}, "notes_on_the_results": {"doubts": ["At 400 °C its product mostly falls back."]}}, {"equation": "SiMe₂(NMe₂)₂ → C₆H₁₇N₂Si* + H*, by C–H scission, on the face's metal atoms", "r²SCAN+rVV10": {"top_eV": 0.14, "reaction_energy_eV": -1.25}}]}, "SiO₂": {"cell": "1.45 nm², 101 atoms before the gas, 1×1 k-points and 540 eV", "whole_molecule": {"held_by": "2 hydrogen bonds between its N and the face's H", "shortest_distances_Å": {"its N to the face's H": 1.6}, "bader_charge_of_the_bound_molecule_e": 0.17, "binding_energy_eV": {"r²SCAN+rVV10": -1.3, "rev-vdW-DF2": -1.23, "optB88-vdW": -1.45, "HSE06-D3(BJ)": -1.28, "ωB97M-V": -1.21, "spread": "0.24 eV (18%)"}, "vibrations": "calculated", "desorption": {"log10_prefactor_per_second_at_400_C": 20.0, "log10_rate_constant_per_second": {"r²SCAN+rVV10": [8.5, 11.1, 12.7], "rev-vdW-DF2": [9.1, 11.5, 13.1], "optB88-vdW": [7.0, 9.9, 11.8], "HSE06-D3(BJ)": [8.6, 11.2, 12.8], "ωB97M-V": [9.3, 11.7, 13.2], "spread": [2.3, 1.8, 1.4]}}}, "fastest_reaction_by_r²SCAN+rVV10_at_400_C": {"equation": "O–H* + SiMe₂(NMe₂)₂ → O–SiMe₂(NMe₂)* + HNMe₂", "sort": "exchange of its NMe₂ with the face's O–H", "lengths_at_its_top_Å": {"O–H, parting": 1.95, "H–N, forming": 1.02, "Si–O, forming": 2.2}, "barrier_eV": {"r²SCAN+rVV10": 0.5, "rev-vdW-DF2": 0.55, "optB88-vdW": 0.45, "HSE06-D3(BJ)": 0.6, "ωB97M-V": 0.35, "spread": "0.25 eV (50%)"}, "top_eV": {"r²SCAN+rVV10": -0.8, "rev-vdW-DF2": -0.68, "optB88-vdW": -0.99, "HSE06-D3(BJ)": -0.69, "ωB97M-V": -0.86, "spread": "0.31 eV (39%)"}, "desorption_barrier_of_the_by_product_eV": {"r²SCAN+rVV10": 0.41, "rev-vdW-DF2": 0.37, "optB88-vdW": 0.54, "HSE06-D3(BJ)": 0.41, "ωB97M-V": 0.45, "spread": "0.17 eV (41%)"}, "vibrations": "calculated", "log10_prefactor_per_second_at_400_C": 11.3}}}, "inhibitor_layers": {"TiN(100)": {"form": "a layer of SiC₄H₁₂N and C₂H₆N from SiMe₂(NMe₂)₂, held by Si–N and N–Ti bonds (SiMe₂(NMe₂)₂ → SiC₄H₁₂N* + C₂H₆N*)", "molecules_in_the_cell": 2, "height_Å": 4.0, "bonds_to_the_face_of_its_largest_fragment": {"Si–N": {"for_each_molecule": 1.0, "mean_Å": 1.73}, "N–Ti": {"for_each_molecule": 1.0, "mean_Å": 2.36}}, "share_of_the_face_hidden_from_above": 0.72, "widest_opening_from_above_Å": 2.9, "widest_opening_with_one_missing_Å": 9.0, "energy_of_adding_the_first_eV": {"r²SCAN+rVV10": -1.53, "rev-vdW-DF2": -1.19, "optB88-vdW": -1.41, "spread": "0.34 eV (22%)"}, "loss_by_heat": {"equation": "C₄H₁₂NSi* → CH₃* + C₃H₉NSi*", "doubts": ["Only the scission of one of each molecule's Si–C bonds was searched. Its other bonds may part far sooner.", "Some of these results are doubtful; see the notes after them."], "top_eV": {"r²SCAN+rVV10": 1.71, "rev-vdW-DF2": 1.73, "optB88-vdW": 1.75, "spread": "0.04 eV (2%)"}, "reaction_energy_eV": {"r²SCAN+rVV10": 1.44, "rev-vdW-DF2": 1.49, "optB88-vdW": 1.44, "spread": "0.05 eV (3%)"}, "vibrations": "calculated and estimated", "log10_rate_of_crossing_its_top_per_molecule_per_second": {"r²SCAN+rVV10": [-3.3, 0.3, 2.7], "rev-vdW-DF2": [-3.5, 0.2, 2.5], "optB88-vdW": [-3.6, 0.1, 2.4], "spread": [0.3, 0.2, 0.3]}, "notes_on_the_results": {"doubts": ["By r²SCAN+rVV10 at 400 °C its product mostly falls back, so its rate of crossing is an upper limit on its decomposing by this path.", "In C₄H₁₂NSi* → CH₃* + C₃H₉NSi* nothing was followed to the gas. Its products lie where the path ended, which may be far above their lowest places. So the molecule may decompose nearly as fast as it crosses that top."]}}, "loss_by_H₂": {"equation": "C₄H₁₂NSi* + H₂ → C₄H₁₃NSi + H*", "top_eV": {"r²SCAN+rVV10": 2.3, "rev-vdW-DF2": 2.22, "optB88-vdW": 2.23, "spread": "0.08 eV (3%)"}, "reaction_energy_with_the_by_product_in_the_gas_eV": {"r²SCAN+rVV10": 2.09, "rev-vdW-DF2": 1.86, "optB88-vdW": 2.05, "spread": "0.23 eV (11%)"}, "vibrations": "calculated", "log10_rate_per_molecule_per_second": {"r²SCAN+rVV10": [-19.1, -14.0, -10.7], "rev-vdW-DF2": [-18.4, -13.4, -10.2], "optB88-vdW": [-18.4, -13.4, -10.2], "spread": [0.7, 0.6, 0.5]}, "notes_on_the_results": {"doubts": ["Bonds other than its own changed too, and the energies include that."]}}}, "SiO₂": {"form": "a layer of SiC₄H₁₂N from SiMe₂(NMe₂)₂, held by Si–O bonds, in place of some of the face's H (SiMe₂(NMe₂)₂ + H* → SiC₄H₁₂N* + C₂H₇N)", "molecules_in_the_cell": 3, "molecules_per_nm2": 2.1, "height_Å": 3.8, "bonds_to_the_face": {"Si–O": {"for_each_molecule": 1.0, "mean_Å": 1.68}}, "share_of_the_face_hidden_from_above": 0.74, "widest_opening_from_above_Å": 4.0, "widest_opening_with_one_missing_Å": 6.1, "face's_protons_left_in_the_cell": {"O–H": 3}, "energy_of_adding_the_first_eV": {"r²SCAN+rVV10": -1.47, "rev-vdW-DF2": -1.4, "optB88-vdW": -1.56, "HSE06-D3(BJ)": -1.49, "ωB97M-V": -1.41, "spread": "0.16 eV (11%)"}, "loss_by_heat": {"equation": "C₄H₁₂NOSi* + H* → C₄H₁₃NOSi", "doubts": ["Some of these results are doubtful; see the notes after them."], "top_eV": {"r²SCAN+rVV10": 2.06, "rev-vdW-DF2": 1.89, "optB88-vdW": 1.96, "HSE06-D3(BJ)": 2.03, "ωB97M-V": 2.03, "spread": "0.17 eV (8%)"}, "reaction_energy_with_the_by_product_in_the_gas_eV": {"r²SCAN+rVV10": 2.52, "rev-vdW-DF2": 2.26, "optB88-vdW": 2.59, "HSE06-D3(BJ)": 2.54, "ωB97M-V": 2.56, "spread": "0.33 eV (13%)"}, "vibrations": "calculated", "log10_rate_per_molecule_per_second": {"r²SCAN+rVV10": [-6.6, -2.2, 0.6], "rev-vdW-DF2": [-4.9, -0.9, 1.7], "optB88-vdW": [-5.7, -1.5, 1.2], "HSE06-D3(BJ)": [-6.3, -2.0, 0.8], "ωB97M-V": [-6.3, -1.9, 0.8], "spread": [1.7, 1.3]}, "notes_on_the_results": {"doubts": ["Another proposed path, which might be lower, came to nothing in DFT.", "A path with a saddle 0.22 eV lower was passed over, for its poorer product or its other stages.", "The layer is crowded, in that its weakest molecule gains 0.5 eV less than a lone one in r²SCAN+rVV10. Any one molecule's loss can relieve that, so a fast loss may only thin the layer."]}}, "loss_by_H₂": {"equation": "C₄H₁₂NSi* + H₂ → C₄H₁₃NSi + H*", "doubts": ["Some of these results are doubtful; see the notes after them."], "top_eV": {"r²SCAN+rVV10": 2.58, "rev-vdW-DF2": 2.46, "optB88-vdW": 2.59, "HSE06-D3(BJ)": 2.54, "ωB97M-V": 2.76, "spread": "0.30 eV (12%)"}, "reaction_energy_with_the_by_product_in_the_gas_eV": {"r²SCAN+rVV10": 1.38, "rev-vdW-DF2": 1.21, "optB88-vdW": 1.52, "HSE06-D3(BJ)": 1.34, "ωB97M-V": 1.49, "spread": "0.31 eV (22%)"}, "vibrations": "calculated", "log10_rate_per_molecule_per_second": {"r²SCAN+rVV10": [-21.8, -16.1, -12.6], "rev-vdW-DF2": [-20.7, -15.3, -11.9], "optB88-vdW": [-21.9, -16.3, -12.7], "HSE06-D3(BJ)": [-21.4, -15.9, -12.3], "ωB97M-V": [-23.6, -17.5, -13.7], "spread": [2.9, 2.2, 1.8]}, "notes_on_the_results": {"doubts": ["The layer is crowded, in that its weakest molecule gains 0.5 eV less than a lone one in r²SCAN+rVV10. Any one molecule's loss can relieve that, so a fast loss may only thin the layer."]}}}}, "precursor_on_a_full_layer": {"TiN(100)": {"note": "These take the layer as given, though r²SCAN+rVV10 doesn't show it to stay at 400 or 550 °C.", "cell": "1.78 nm², with 214 atoms in the slab and its layer, 2×2 k-points and a cutoff of 570 eV", "not_searched": ["No further reaction was searched, since in the learned potential the precursor reacts freely with the face itself."], "whole_molecule": {"held_by": "bonding of its Mo to the face's N, bonding of its F to the face's Ti and bonding of its O to the face's Ti", "shortest_distances_Å": {"its O to the face's Ti": 2.02, "its F to the face's Ti": 2.02, "its Mo to the face's N": 2.1}, "height_of_its_Mo_above_the_undisturbed_layer's_highest_heavy_atom_Å": -1.0, "bader_charge_of_the_bound_molecule_e": -1.7, "binding_energy_eV": {"r²SCAN+rVV10": -5.0, "rev-vdW-DF2": -4.18, "optB88-vdW": -4.51, "spread": "0.82 eV (16%)"}, "vibrations": "estimated", "desorption": {"log10_prefactor_per_second_at_400_C": 18.4, "log10_rate_constant_per_second": {"r²SCAN+rVV10": [-29.2, -18.6, -11.8], "rev-vdW-DF2": [-21.3, -12.4, -6.8], "optB88-vdW": [-24.5, -14.9, -8.8], "spread": [7.9, 6.2, 5.0]}}}, "fastest_reaction_by_r²SCAN+rVV10_at_400_C": {"equation": "MoOF₄ → MoOF₃* + F*", "doubts": ["Some of these results are doubtful; see the notes after them."], "sort": "scission of its Mo–F bond", "lengths_at_its_top_Å": {"Mo–F, parting": 3.02}, "barrier_eV": {"r²SCAN+rVV10": 1.24, "rev-vdW-DF2": 1.24, "optB88-vdW": 1.19, "spread": "0.05 eV (4%)"}, "top_eV": {"r²SCAN+rVV10": -3.75, "rev-vdW-DF2": -2.93, "optB88-vdW": -3.31, "spread": "0.82 eV (22%)"}, "reaction_energy_eV": {"r²SCAN+rVV10": -4.84, "rev-vdW-DF2": -3.88, "optB88-vdW": -4.24, "spread": "0.96 eV (20%)"}, "vibrations": "from the clean face and estimated", "log10_prefactor_per_second_at_400_C": 13.2, "notes_on_the_results": {"doubts": ["By r²SCAN+rVV10 at 400 °C its product mostly falls back, so its rate rests on the assumed further step, and would be higher if that is quicker."]}}, "log10_rate_of_the_fastest_reaction_per_site_per_second": {"r²SCAN+rVV10": [-1.8, -1.3, -1.0], "rev-vdW-DF2": [-3.1, -2.3, -1.8], "optB88-vdW": [-2.8, -2.1, -1.7], "spread": [1.3, 1.0, 0.8]}}, "SiO₂": {"note": "These take the layer as given, though r²SCAN+rVV10 doesn't show it to stay at 550 °C.", "cell": "1.45 nm², with 152 atoms in the slab and its layer, 1×1 k-points and a cutoff of 570 eV", "doubts": ["Some of these results are doubtful; see the notes after them."], "not_searched": ["The clean face's reaction O–H* + MoOF₄ → O–MoF₄(OH)* wasn't searched here."], "whole_molecule": {"held_by": "bonding of its Mo to an inhibitor's N", "shortest_distances_Å": {"its Mo to an inhibitor's N": 2.51}, "height_of_its_Mo_above_the_undisturbed_layer's_highest_heavy_atom_Å": 2.2, "bader_charge_of_the_bound_molecule_e": -0.14, "binding_energy_eV": {"r²SCAN+rVV10": -1.11, "rev-vdW-DF2": -0.91, "optB88-vdW": -1.06, "HSE06-D3(BJ)": -0.97, "spread": "0.20 eV (18%)"}, "vibrations": "estimated", "desorption": {"log10_prefactor_per_second_at_400_C": 18.1, "log10_rate_constant_per_second": {"r²SCAN+rVV10": [7.6, 9.9, 11.4], "rev-vdW-DF2": [9.4, 11.4, 12.6], "optB88-vdW": [8.0, 10.3, 11.7], "HSE06-D3(BJ)": [8.9, 10.9, 12.2], "spread": [1.8, 1.5, 1.2]}}}, "fastest_reaction_by_r²SCAN+rVV10_at_400_C": {"equation": "O–H* + MoOF₄ → O–MoOF₃* + HF", "sort": "exchange of its F with the face's O–H", "lengths_at_its_top_Å": {"O–H, parting": 1.05, "H–F, forming": 1.42, "Mo–O, forming": 2.03}, "barrier_eV": {"r²SCAN+rVV10": 1.13, "rev-vdW-DF2": 1.25, "optB88-vdW": 1.17, "HSE06-D3(BJ)": 1.23, "spread": "0.12 eV (11%)"}, "top_eV": {"r²SCAN+rVV10": 0.02, "rev-vdW-DF2": 0.34, "optB88-vdW": 0.11, "HSE06-D3(BJ)": 0.25, "spread": "0.32 eV"}, "reaction_energy_with_the_by_product_in_the_gas_eV": {"r²SCAN+rVV10": 0.04, "rev-vdW-DF2": 0.28, "optB88-vdW": 0.1, "HSE06-D3(BJ)": 0.17, "spread": "0.24 eV"}, "desorption_barrier_of_the_by_product_eV": {"r²SCAN+rVV10": 0.21, "rev-vdW-DF2": 0.11, "optB88-vdW": 0.16, "HSE06-D3(BJ)": 0.14, "spread": "0.10 eV (48%)"}, "vibrations": "calculated and from the clean face and estimated", "log10_prefactor_per_second_at_400_C": 13.2}, "log10_rate_of_the_fastest_reaction_per_site_per_second": {"r²SCAN+rVV10": [-1.5, -1.4, -1.3], "rev-vdW-DF2": [-4.6, -3.8, -3.3], "optB88-vdW": [-2.4, -2.1, -1.8], "HSE06-D3(BJ)": [-3.1, -2.7]}, "other_reactions": [{"equation": "O–[C₄H₁₂NSi]* + MoOF₄ → O–MoOF₃* + [C₄H₁₂NSi]F, where the inhibitor's group is in square brackets", "r²SCAN+rVV10": {"top_eV": 0.9, "reaction_energy_with_the_by_product_in_the_gas_eV": 0.01}}], "notes_on_the_results": {"doubts": ["D3's coefficients for Mo switch near these structures, by a step of about 0.10 eV for each such atom, so HSE06-D3(BJ)'s values are less sure."]}}}, "precursor_on_a_layer_with_one_molecule_missing": {"TiN(100)": {"note": "These take the layer as given, though r²SCAN+rVV10 doesn't show it to stay at 400 or 550 °C.", "cell": "1.78 nm², with 187 atoms in the slab and its layer, 2×2 k-points and a cutoff of 570 eV", "whole_molecule": {"held_by": "bonding of its Mo to the face's N, bonding of its F to the face's Ti and bonding of its O to the face's Ti", "shortest_distances_Å": {"its F to the face's Ti": 2.0, "its Mo to the face's N": 2.09}, "height_of_its_Mo_above_the_undisturbed_layer's_highest_heavy_atom_Å": -0.9, "bader_charge_of_the_bound_molecule_e": -1.56, "binding_energy_eV": {"r²SCAN+rVV10": -5.46, "rev-vdW-DF2": -4.67, "optB88-vdW": -4.95, "spread": "0.79 eV (14%)"}, "vibrations": "estimated", "desorption": {"log10_prefactor_per_second_at_400_C": 18.4, "log10_rate_constant_per_second": {"r²SCAN+rVV10": [-33.6, -22.0, -14.6], "rev-vdW-DF2": [-26.0, -16.1, -9.8], "optB88-vdW": [-28.8, -18.2, -11.6], "spread": [7.6, 5.9, 4.8]}}}, "reactions": "No further reaction was searched, since in the learned potential the precursor reacts freely with the face itself. The products of scission of its Mo–F bond didn't keep their bonds as DFT relaxed them."}, "SiO₂": {"note": "These take the layer as given, though r²SCAN+rVV10 doesn't show it to stay at 550 °C.", "cell": "1.45 nm², with 135 atoms in the slab and its layer, 1×1 k-points and a cutoff of 570 eV", "doubts": ["Some of these results are doubtful; see the notes after them."], "not_searched": ["The clean face's reaction O–H* + MoOF₄ → O–MoF₄(OH)* wasn't searched here."], "whole_molecule": "No adsorbed state in which it stays whole is given.", "fastest_reaction_by_r²SCAN+rVV10_at_400_C": {"equation": "O–H* + MoOF₄ → O–MoOF₃* + HF", "sort": "exchange of its F with the face's O–H", "lengths_at_its_top_Å": {"O–H, parting": 1.04, "H–F, forming": 1.47, "Mo–O, forming": 2.03}, "top_eV": {"r²SCAN+rVV10": -0.1, "rev-vdW-DF2": 0.15, "optB88-vdW": -0.04, "HSE06-D3(BJ)": 0.05, "spread": "0.25 eV (250%)"}, "reaction_energy_with_the_by_product_in_the_gas_eV": {"r²SCAN+rVV10": 0.22, "rev-vdW-DF2": 0.34, "optB88-vdW": 0.14, "HSE06-D3(BJ)": 0.15, "spread": "0.20 eV (91%)"}, "desorption_barrier_of_the_by_product_eV": {"r²SCAN+rVV10": 0.6, "rev-vdW-DF2": 0.44, "optB88-vdW": 0.43, "HSE06-D3(BJ)": 0.43, "spread": "0.17 eV (28%)"}, "vibrations": "calculated and from the clean face", "notes_on_the_results": {"doubts": ["The search met a form of the layer that lies 0.30 eV below the one that it was given, and its energies count from that."]}}, "log10_rate_of_the_fastest_reaction_per_site_per_second": {"r²SCAN+rVV10": [-0.4, -0.2, -0.1], "rev-vdW-DF2": [-2.2, -1.8, -1.6], "optB88-vdW": [-0.3, -0.4, -0.4], "HSE06-D3(BJ)": [-1.2, -1.0, -0.9], "spread": [1.9, 1.6, 1.5]}, "other_reactions": [{"equation": "MoOF₄ → MoOF₃* + F*", "r²SCAN+rVV10": {"reaction_energy_eV": -0.87}, "notes_on_the_results": {"doubts": ["The search met a form of the layer that lies 0.30 eV below the one that it was given, and its energies count from that."]}}, {"equation": "O–[C₄H₁₂NSi]* + MoOF₄ → O–MoOF₃* + [C₄H₁₂NSi]F, where the inhibitor's group is in square brackets", "doubts": ["Some of these results are doubtful; see the notes after them."], "r²SCAN+rVV10": {"top_eV": 0.43, "reaction_energy_with_the_by_product_in_the_gas_eV": -0.03}, "notes_on_the_results": {"doubts": ["Its saddle wasn't followed down to the reactants and the products.", "The search met a form of the layer that lies 0.30 eV below the one that it was given, and its energies count from that."]}}], "notes_on_the_results": {"doubts": ["No sound bound state of the whole precursor was found.", "D3's coefficients for Mo switch near these structures, by a step of about 0.09 eV for each such atom, so HSE06-D3(BJ)'s values are less sure."]}}}, "comparison": {"about": "These are calculated steps on ideal slabs, and no forecast of whether or where a film grows, even where the methods agree. A rule that we built on such steps called 22 of 50 published cases of selective deposition rightly (44%), where always saying “no selectivity” gets 25. What follows comes from the same states as the rates above. The precursor's uptake is how often an empty site gains it for at least a second. Where the bound molecule stays that long, every collision is assumed to count, less any that a calculated saddle before that state turns back. Otherwise it's the collisions times the chance of its likeliest reaction that leaves its central atom there. It has a range where a product can fall back or carry that atom off, or where the whole molecule, if it ignored its neighbours, would fill most sites but leaves within a second, as the further step that uses that state up takes a second or no time. Where r²SCAN+rVV10 has a by-product leave within that second, its calculated exit is the further step, and gives no range. By our own criterion the inhibitor stays where a lone molecule takes the layer's form within 100 s at 100 Pa, and then can't return to the gas within a second. A form that loses an H to a metal, or an acidic one to a bare metallic nitride's N or a metal's adsorbed O (whose hop to the metal is assumed), stays instead unless it's over 0.2 eV uphill in free energy, with that H adsorbed or gone as H₂ at 0.1 Pa, and always where we lack the H's energy. The layer is then taken to be complete, unless heat removes one of its molecules, or takes one over the top of a scission on a metal (other than a β hydrogen's), within a second, which may only thin it, and the precursor then has no rate. Nor has it where a form that wouldn't last crosses such a top, or loses one of two fragments other than H, sooner than it returns to the gas. Otherwise, where no form stays the surface is taken to be clean, though a few molecules may still break there, and where only another form does, whose layer wasn't calculated, the precursor has no rate. A layer is full by our own cut-off on what a further molecule gains, and a missing molecule's site is as it was before the inhibitor came. Further bonds, cross-links and reactions of a molecule's leftover ligands are left out, and only a few sorts of loss were searched. A form that has given off a by-product is assumed not to return, though on a hydroxylated oxide it might, by taking a neighbouring OH's proton.", "the_inhibitor's_fate": {"TiN(100)": {"note": "These leave out a possible way of decomposing, which wasn't searched.", "r²SCAN+rVV10": ["stays", "doesn't stay", "doesn't stay"], "rev-vdW-DF2": ["doesn't stay", "doesn't stay", "doesn't stay"], "optB88-vdW": ["stays", "doesn't stay", "doesn't stay"]}, "SiO₂": {"r²SCAN+rVV10": ["stays", "stays", "thins or decomposes"], "rev-vdW-DF2": ["stays", "stays", "thins or decomposes"], "optB88-vdW": ["stays", "stays", "thins or decomposes"], "HSE06-D3(BJ)": ["stays", "stays", "thins or decomposes"], "ωB97M-V": ["stays", "stays", "thins or decomposes"]}}, "log10_of_the_precursor's_uptake_on_TiN(100)_over_that_on_SiO₂": {"without the inhibitor": {"r²SCAN+rVV10": [0.0], "rev-vdW-DF2": [0.7, 1.5, 2.1], "optB88-vdW": [0.1, 0.8, 1.5]}}, "at_400_C": {"the inhibitor": "By r²SCAN+rVV10, on TiN(100) the inhibitor doesn't stay, and on SiO₂ it stays. On SiO₂ heat removes a better-held molecule of the layer in very roughly 10^2 s (C₄H₁₂NOSi* + H* → C₄H₁₃NOSi, +2.5 eV), which may only thin it, as it's crowded. What that leaves can differ from the calculated gap. On SiO₂ one more molecule would still lower the free energy, by up to 0.5 eV, so a real layer may be denser, and may block better. On SiO₂ each of its molecules keeps a reactive group on its Si, whose further reactions are left out.", "without the inhibitor": "By r²SCAN+rVV10, on TiN(100) the precursor binds by 5.3 eV and stays, and is assumed to be taken up at every collision, which is an upper limit, as any barrier on its way in is left out. On SiO₂ the precursor is taken up by reacting (O–H* + MoOF₄ → O–MoOF₃* + HF), at about 10^4 s⁻¹. Its calculated uptake is within tenfold on the two by r²SCAN+rVV10 and optB88-vdW, but at least tenfold faster on TiN(100) by rev-vdW-DF2. It's over 1 s⁻¹ on both by all 3 methods."}}, "run_times": {"about": "Measured hours of all the calculations that this pair draws on, most of which other records share. A card is a GPU.", "programs": ["dft", "dft", "PET-MAD-S 1.6.0", "simple-dftd3 1.7"], "r²SCAN+rVV10": {"core_hours": 1580.18}, "rev-vdW-DF2": {"core_hours": 116.47}, "optB88-vdW": {"core_hours": 120.3}, "HSE06-D3(BJ)": {"core_hours": 48.76, "card_hours": 0.11}, "ωB97M-V": {"core_hours": 26.4, "card_hours": 0.2}, "searches, and other runs": {"core_hours": 703.41, "card_hours": 0.27}}}